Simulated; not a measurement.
{"formula": "CaIrGe2", "space_group": "Cmcm", "property": "Bader charges", "method": {"name": "r²SCAN, with Bader's analysis of the density", "program": "our DFT code", "known_error": "In our tests on over 100 crystals, our DFT code's and VASP's mean charges of an element differed by 0.01 e in the median, and by about 0.3 e at most, in perchlorates, where our DFT code's match a calculation with all the electrons."}, "notes": ["A Bader charge is not an oxidation state: in a salt it's usually smaller, and in an alloy it also counts how the atoms share the space.", "Our own script averages the atoms' charges, and gives any maximum of the density on a bond between two like atoms of a non-metal or metalloid to those atoms.", "Electrons between the atoms, as in an electride, count as an atom's unless the density has a maximum there.", "The values leave out spin–orbit coupling."], "caution": "The crystal's structure or ground state is in some doubt; see the notes after the results.", "structure": {"cell": {"a": 4.074, "b": 10.708, "c": 6.98}, "sites": [["Ca", "4c", 0, 0.0665, 0.25], ["Ir", "4c", 0, 0.7896, 0.25], ["Ge", "8f", 0, 0.3472, 0.0483]], "relaxed_in": "r²SCAN", "starting_structure": "a guess, made by putting other elements into another crystal's structure, and relaxing or resizing it with learned potentials"}, "values": {"mean_charges_e": {"Ca": 1.39, "Ir": -1.3, "Ge": -0.05}, "mean_basin_volumes_Å3": {"Ca": 13.4, "Ir": 23.3, "Ge": 19.7}}, "ground_state": {"method": "r²SCAN", "program": "our DFT code", "energy_above_hull_meV_per_atom": 53, "magnetic_order": "none"}, "notes_on_the_results": {"notes": ["The remaining notes are on the crystal's structure and ground state.", "Another structure of this formula, one from OQMD in space group Immm, lies 29 meV per atom below the crystal."]}, "run_times": {"this_property": ["Our DFT code, r²SCAN single point with Bader charges (8 atoms, 576 k-points): 49 s on 4 vCPUs (Intel Xeon)."]}}